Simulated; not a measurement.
{"formula": "Li4CaB10O16(OH)4", "space_group": "Pnc2", "property": "point defect", "of": {"defect": "Be on B's site", "site": ["B", "4c", 0.1821, 0.225, 0.752]}, "method": {"name": "HSE06 supercell at one k-point, with the atoms held where r²SCAN left them after a search in PBEsol, and corrected for its size", "program": "VASP 6.6.1, with our DFT code for the band gap and the permittivities, and pydefect 0.10.1 for the correction"}, "notes": ["The remaining notes are on the crystal's structure and ground state.", "The gap in r²SCAN is typically 20 to 30% too narrow, by our tests."], "caution": "Some of these results are doubtful; see the notes after them.", "values": {"stable_charges": null, "transition_levels": null}, "structure": {"cell": {"a": 8.284, "b": 8.793, "c": 9.335}, "sites": [["Li", "4c", 0.1767, 0.057, 0], ["Li", "4c", 0.3246, 0.5464, 0.1907], ["Ca", "2a", 0, 0, 0.372], ["H", "4c", 0.3194, 0.1211, 0.3649], ["H", "4c", 0.3147, 0.6475, 0.7686], ["B", "2a", 0, 0, 0.7206], ["B", "2b", 0.5, 0, 0.9676], ["B", "4c", 0.0714, 0.7484, 0.608], ["B", "4c", 0.1821, 0.225, 0.752], ["B", "4c", 0.3165, 0.7231, 0.4516], ["B", "4c", 0.4304, 0.2399, 0.0945], ["O", "4c", 0.0665, 0.1811, 0.1611], ["O", "4c", 0.0976, 0.5976, 0.1191], ["O", "4c", 0.1016, 0.0932, 0.8077], ["O", "4c", 0.1779, 0.6606, 0.5354], ["O", "4c", 0.2193, 0.1753, 0.3747], ["O", "4c", 0.2441, 0.6685, 0.8481], ["O", "4c", 0.3257, 0.1752, 0.6744], ["O", "4c", 0.3944, 0.0925, 0.0641], ["O", "4c", 0.399, 0.5996, 0.3815], ["O", "4c", 0.4277, 0.6935, 0.051]], "relaxed_in": "r²SCAN", "starting_structure": "a calculated one from the Materials Project"}, "ground_state": {"method": "r²SCAN", "program": "our DFT code", "energy_above_hull_meV_per_atom": 2, "magnetic_order": "none"}, "notes_on_the_results": {"notes": ["Charges from +1 to −1 were calculated, in a supercell of 156 atoms whose images lie 12.1 Å apart. There, at one mean-value k-point, away from Γ, VASP relaxed eleven defect structures with PBEsol, and then, with r²SCAN, the best at each charge that the defect held. A relaxation stops, often at its first step in the second functional, once it is predicted to gain under 4 meV more in the first or 8 meV in the second, and that gain is counted. One that runs out of steps may have up to 50 meV left. The size correction (after Kumagai and Oba) uses a static permittivity of 6.5 to 8.6 by axis. Of three sites it is on the one that is lowest at a charge of −1, by 0.17 and 0.29 eV in PBEsol. Its other charges were started only there, and on another site its levels may differ. Of the six sites that B has, only three were calculated.", "VASP then ran HSE06 on three of the defect's structures and on the perfect cell, with the atoms held. Those are the states that were stable in r²SCAN or might become so, and the hybrid hasn't tested any other charge. The valence-band top is the perfect cell's highest level, moved by r²SCAN's step from its k-point to the true top, and the gap of 6.9 eV is HSE06's by our DFT code.", "Its levels in HSE06 aren't settled, since not every run finished soundly.", "Counting from the valence-band top, the study from r²SCAN's energies, in the same gap, has (0/−1) at 1.39 eV.", "These further numbers aren't settled. By HSE06's own states, at 0 and −1, (0/−1) lies 1.09 eV above the valence-band top."], "on_the_method": {"known_error": "Only two deep acceptors' levels were checked, which were 0.06 and 0.13 eV deeper than measured."}}, "run_times": {"this_property": ["Our DFT code, r²SCAN single point (78 atoms, 3×3×3 k-mesh): 28 s on 16 vCPUs (Intel Xeon).", "Our DFT code, HSE06 single point (78 atoms, 8 k-points): 5.0 min on 16 vCPUs (Intel Xeon).", "Our DFT code, r²SCAN single point with band energies (78 atoms, 36 k-points, bands at 4 k-points): 17 s on 16 vCPUs (AMD EPYC).", "Our DFT code, r²SCAN DFPT Γ-point phonons, permittivity and Born charges with their ground state (78 atoms, 3×3×3 k-mesh, further k-points of its own for the field's response): 13 min on 16 vCPUs (Intel Xeon).", "pydefect, finite-size charge corrections, 12 runs: 2 to 3 s each on 4 vCPUs (AMD EPYC), summing to 30 s.", "Its runs, timed or not, include those on the perfect crystal, and the semilocal search for the defect's structures."]}}